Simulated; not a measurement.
{"formula": "Pd2MnGa", "space_group": "I4/mmm", "property": "Bader charges", "method": {"name": "r²SCAN, with Bader's analysis of the density", "program": "our DFT code", "known_error": "In our tests on over 100 crystals, our DFT code's and VASP's mean charges of an element differed by 0.01 e in the median, and by about 0.3 e at most, in perchlorates, where our DFT code's match a calculation with all the electrons."}, "notes": ["A Bader charge is not an oxidation state: in a salt it's usually smaller, and in an alloy it also counts how the atoms share the space.", "Our own script averages the atoms' charges, and gives any maximum of the density on a bond between two like atoms of a non-metal or metalloid to those atoms.", "Electrons between the atoms, as in an electride, count as an atom's unless the density has a maximum there.", "The remaining notes are on the crystal's structure and ground state.", "r²SCAN can give a metal moments that are too large, or that the real one lacks, and can choose the wrong order."], "structure": {"cell": {"a": 4.489, "c": 5.805}, "sites": [["Pd", "4d", 0, 0.5, 0.25], ["Mn", "2a", 0, 0, 0], ["Ga", "2b", 0, 0, 0.5]], "relaxed_in": "r²SCAN", "starting_structure": "a calculated one from the Alexandria database"}, "values": {"mean_charges_e": {"Pd": -0.68, "Mn": 0.9, "Ga": 0.45}, "mean_basin_volumes_Å3": {"Pd": 17.5, "Mn": 10.8, "Ga": 12.7}}, "ground_state": {"method": "r²SCAN", "program": "our DFT code", "energy_above_hull_meV_per_atom": 11, "magnetic_order": "antiferromagnetic"}, "notes_on_the_results": {"notes": ["The remaining notes are on the crystal's structure and ground state.", "The crystal's relaxation began in space group Pmmn with 8 atoms in the primitive cell, and ended within 0.03 Å of the higher symmetry of space group I4/mmm."]}, "run_times": {"this_property": ["Our DFT code, r²SCAN single point with Bader charges (16 atoms, 384 k-points, spin-polarised): 42 s on 16 vCPUs (Intel Xeon)."]}}